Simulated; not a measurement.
{"series": "Exchange of F in MoOF4 with a co-reactant, in the gas", "what_changes": "the co-reactant", "about": "These values are gathered from the members' own records, and the series may have further members that aren't given here. A pair of members is compared in the methods that have both. The methods disagree on it if two put it in opposite orders, each by more than any stated margin, and it's otherwise too close to tell if one is within that margin. Signs are counted likewise. A percentage is null where the mean size is within the margin. Agreement between methods doesn't show that they're right.", "quantities": [{"quantity": "the reaction's enthalpy at 298 K, in kJ/mol", "methods_and_checks": ["Single points, in Gaussian bases, on PBE0-D3(BJ) structures, with shared vibrational and spin–orbit terms. CCSD(T) is in a triple-zeta basis, with MP2's correction to quadruple zeta. A member may never have been made. The check that follows covers only the members that are marked as within it. On 30 measured exchange enthalpies (nearly all the mean, per ligand, of replacing all of a centre's halides, methyls or hydrides with HF or water), ωB97M-V is off by a mean of 5 kJ/mol (11%), and passes the marks that were set beforehand."], "members": [{"member": "H2, which leaves H on the centre and gives H–F", "ωB97M-V": 100.7, "PBE0-D3(BJ)": 98.9, "r²SCAN-D4": 125.9, "ωB97M(2)": 107.6, "CCSD(T)": 93.7}, {"member": "SiH4, which leaves H on the centre and gives SiH3–F", "ωB97M-V": -9.5, "PBE0-D3(BJ)": -1.2, "r²SCAN-D4": 11.7, "ωB97M(2)": -1.8, "CCSD(T)": -17.9}, {"member": "NH3, which leaves NH2 on the centre and gives H–F", "ωB97M-V": 52.9, "PBE0-D3(BJ)": 46.0, "r²SCAN-D4": 58.3, "ωB97M(2)": 51.9, "CCSD(T)": 38.6}], "agreement": {"margin": 4.0, "all methods": {"on_each_member's_sign": {"agree": 2, "disagree": 1}, "on_each_pair's_order": {"agree": 3, "disagree": 0}}, "PBE0-D3(BJ) against ωB97M-V": {"on_each_member's_sign": {"agree": 2, "disagree": 0, "too_close_to_tell": 1}, "on_each_pair's_order": {"agree": 3, "disagree": 0}, "mean_difference": -0.133, "mean_absolute_difference_as_percent_of_the_mean_size": 10.4, "mean_absolute_difference_in_changes_between_members_as_percent_of_their_mean_size": 13.8}, "r²SCAN-D4 against ωB97M-V": {"on_each_member's_sign": {"agree": 2, "disagree": 1}, "on_each_pair's_order": {"agree": 3, "disagree": 0}, "mean_difference": 17.3, "mean_absolute_difference_as_percent_of_the_mean_size": 31.8, "mean_absolute_difference_in_changes_between_members_as_percent_of_their_mean_size": 18.0}, "ωB97M(2) against ωB97M-V": {"on_each_member's_sign": {"agree": 2, "disagree": 0, "too_close_to_tell": 1}, "on_each_pair's_order": {"agree": 3, "disagree": 0}, "mean_difference": 4.53, "mean_absolute_difference_as_percent_of_the_mean_size": 9.6, "mean_absolute_difference_in_changes_between_members_as_percent_of_their_mean_size": 7.9}, "CCSD(T) against ωB97M-V": {"on_each_member's_sign": {"agree": 3, "disagree": 0}, "on_each_pair's_order": {"agree": 3, "disagree": 0}, "mean_difference": -9.9, "mean_absolute_difference_as_percent_of_the_mean_size": 18.2, "mean_absolute_difference_in_changes_between_members_as_percent_of_their_mean_size": 6.6}}}, {"quantity": "the saddle point's enthalpy over the separate reactants at 298 K, in kJ/mol", "methods_and_checks": ["Single points, in Gaussian bases, on PBE0-D3(BJ) structures, with shared vibrational and spin–orbit terms. CCSD(T) is in a triple-zeta basis, with MP2's correction to quadruple zeta. A member may never have been made. The check that follows covers only the members that are marked as within it. A check on 9 measured activation energies (of β-hydride elimination from alkyls of B, Al and Ga, and of the decay of SiH4, Si2H6 and GeH4) missed its marks, as only 5 gave a saddle in PBE0. With ωB97M-V added for such saddles, 9 of the same cases give one, and ωB97M-V is off by a mean of 10 kJ/mol (6.3%), and most on Si2H6, whose saddle lies under its products. Its changes between like molecules are 83% off, and too few are clear for a verdict. Any complex of the two reactants isn't calculated here. Where a Lewis acid meets a base such as NH3 or H2O, the barrier from their complex can be higher by 100 kJ/mol or more."], "members": [{"member": "H2, which leaves H on the centre and gives H–F", "ωB97M-V": 166.9, "PBE0-D3(BJ)": 155.4, "r²SCAN-D4": 157.2, "ωB97M(2)": 165.0, "CCSD(T)": 164.5}, {"member": "SiH4, which leaves H on the centre and gives SiH3–F", "ωB97M-V": 93.7, "PBE0-D3(BJ)": 88.8, "r²SCAN-D4": 86.7, "ωB97M(2)": 91.4, "CCSD(T)": 87.1}, {"member": "NH3, which leaves NH2 on the centre and gives H–F", "ωB97M-V": 77.3, "PBE0-D3(BJ)": 71.4, "r²SCAN-D4": 73.5, "ωB97M(2)": 75.7, "CCSD(T)": 69.4}], "agreement": {"margin": 4.0, "all methods": {"on_each_member's_sign": {"agree": 3, "disagree": 0}, "on_each_pair's_order": {"agree": 3, "disagree": 0}}, "PBE0-D3(BJ) against ωB97M-V": {"on_each_member's_sign": {"agree": 3, "disagree": 0}, "on_each_pair's_order": {"agree": 3, "disagree": 0}, "mean_difference": -7.43, "mean_absolute_difference_as_percent_of_the_mean_size": 6.6, "mean_absolute_difference_in_changes_between_members_as_percent_of_their_mean_size": 7.4}, "r²SCAN-D4 against ωB97M-V": {"on_each_member's_sign": {"agree": 3, "disagree": 0}, "on_each_pair's_order": {"agree": 3, "disagree": 0}, "mean_difference": -6.83, "mean_absolute_difference_as_percent_of_the_mean_size": 6.1, "mean_absolute_difference_in_changes_between_members_as_percent_of_their_mean_size": 6.6}, "ωB97M(2) against ωB97M-V": {"on_each_member's_sign": {"agree": 3, "disagree": 0}, "on_each_pair's_order": {"agree": 3, "disagree": 0}, "mean_difference": -1.93, "mean_absolute_difference_as_percent_of_the_mean_size": 1.7, "mean_absolute_difference_in_changes_between_members_as_percent_of_their_mean_size": 0.8}, "CCSD(T) against ωB97M-V": {"on_each_member's_sign": {"agree": 3, "disagree": 0}, "on_each_pair's_order": {"agree": 3, "disagree": 0}, "mean_difference": -5.63, "mean_absolute_difference_as_percent_of_the_mean_size": 5.0, "mean_absolute_difference_in_changes_between_members_as_percent_of_their_mean_size": 6.1}}}]}